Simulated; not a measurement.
{"series": "NH₂ on the dangling bonds in a stack of Al₂O₃ on cation-terminated In₀.₅Ga₀.₅As(001)", "what_changes": "the site", "about": "These values are gathered from the members' own records, and the series may have further members that aren't given here. A pair of members is compared in the methods that have both. The methods disagree on it if two put it in opposite orders, each by more than any stated margin, and it's otherwise too close to tell if one is within that margin. Signs are counted likewise. A percentage is null where the mean size is within the margin. Agreement between methods doesn't show that they're right.", "quantities": [{"quantity": "the binding energy against the free atoms or radicals, in eV, with the Fermi level at mid-gap in In₀.₅Ga₀.₅As", "methods_and_checks": ["Plane-wave PAW DFT, with waves that fade out about a cutoff of 510 eV and end at 561, the one k-point (¼, ¼, ¼) and 0.01 eV of Gaussian smearing. The meta-GGA r²SCAN and the screened hybrid HSE06 each relaxed all the atoms, at a fixed lattice. The learned potential PET-MAD proposed the forms. Each defect is in its lowest held charge, and a group such as OH is whole unless a note says otherwise. A layer's band edges are calculated apart, in the same functional on a k-mesh, and lined up by the potential at its inner atoms. They are the bulk material's, and lack a thin layer's confinement, though a monolayer's are those of the lone sheet. A crystal's have r²SCAN's shift from spin–orbit coupling, which nothing else has, and a glass's lie in the tails of its bands. Against 10 measured activation energies of H₂'s reaction with dangling bonds and of the H's loss, with zero-point terms, HSE06 was 0.35 eV off on average (16% of their size). That missed our marks, but beat predicting no change between like cases. The others' mean misses were: HISS 0.36 eV (17%), r²SCAN 0.39 eV (18%). At the Si and Ge of a channel, its barriers counted from H₂ in the gas were on average 0.33 eV too low (21%), and its energies to free an H atom 0.48 eV too high (18%). Some of the measured barriers count from H₂ dissolved in the oxide, which could move that first error by 0.1 eV (6%) either way. Those are all in Si, SiGe, SiC or SiO₂, and no other material's, passivant's or step's energy was checked. r²SCAN's anharmonic X–H stretches were on average 2.6% from 12 measured ones, some of them on free surfaces. That failed our check, as it did no better between like cases than predicting no change. Against 10 measured levels of dangling bonds at Si and SiC under SiO₂, HSE06 was 0.58 eV off on average (28% of the gap). That failed our check, as it did no better between like cases than predicting no change. On Si its +1/0 levels were on average 0.31 eV too low (28%), and its 0/−1 levels 0.13 eV too high (12%). On SiC those of a C adatom over a second-layer C, which may not be the measured centre, were 2.01 eV too high (62%). Against 46 measured levels of main-group defects in bulk crystals, placed in the middle of such stacks' channels, HSE06 gave a value for 43, and was 0.13 eV off on average (7% of the gap). That missed our marks, but beat predicting no change between like cases. Against 24 measured levels of transition metals placed likewise, HSE06 was 0.18 eV off on average (13% of the gap). That passed our check. Against 9 measured levels in insulators, which are less surely assigned, HSE06 gave a value for 7, and was 0.54 eV off on average (8% of the insulator's calculated gap), mostly too low. That missed our marks, but beat predicting no change between like cases. Against 36 measured valence offsets at insulators, HSE06 was 0.73 eV off on average (36% of their size), mostly too low. That missed our marks, but beat predicting no change between like cases. HSE06's isotropic hyperfine couplings were a median of 22% from 9 measured ones. That missed our marks, but beat predicting no change between like cases. For Al₂O₃ on cation-terminated In₀.₅Ga₀.₅As(001), the HSE06 barrier for holes from In₀.₅Ga₀.₅As into amorphous Al₂O₃, as a mean over its interfaces, is 0.50 eV (19%) under one laboratory's measurement. For Al₂O₃ on cation-terminated In₀.₅Ga₀.₅As(001), the HSE06 barrier for electrons from the valence edge of In₀.₅Ga₀.₅As into amorphous Al₂O₃, as a mean over its interfaces, is 0.08 eV (2%) under the median of 2 laboratories' measurements. On Al₂O₃ on cation-terminated In₀.₅Ga₀.₅As(001): The disorder of so small a cell leaves a built-in field of about 0.5 V/nm in the film, in HSE06, which shifts its levels with depth."], "members": [{"member": "a dangling bond on Ga, backed by two As and one O, at H114, 0.4 Å into the In₀.₅Ga₀.₅As from interface 1, the upper cation-terminated (001) face of In₀.₅Ga₀.₅As under Al₂O₃", "note": "At mid-gap HSE06 has the charge +1 when bare, and 0 with the passivant. The stack was built round an H atom at this site, so a larger passivant may have less room than one that was there as the insulator grew.", "HSE06": 2.69, "HISS": 2.75, "r²SCAN": 2.92}, {"member": "a dangling bond on Ga, backed by two As and one O, at H122, 0.3 Å into the In₀.₅Ga₀.₅As from interface 2, the lower cation-terminated (001) face of In₀.₅Ga₀.₅As under Al₂O₃", "note": "At mid-gap HSE06 has the charge +1 when bare, and 0 with the passivant. The stack was built round an H atom at this site, so a larger passivant may have less room than one that was there as the insulator grew. In HSE06 the passivant isn't only a cap, as it also bonds to other atoms: in charge 0, Al258. Such a charge's energies aren't those of one bond.", "HSE06": 2.43, "HISS": 2.54, "r²SCAN": 2.65}], "agreement": {"margin": 0.05, "all methods": {"on_each_member's_sign": {"agree": 2, "disagree": 0}, "on_each_pair's_order": {"agree": 1, "disagree": 0}}, "HISS against HSE06": {"on_each_member's_sign": {"agree": 2, "disagree": 0}, "on_each_pair's_order": {"agree": 1, "disagree": 0}, "mean_difference": 0.085, "mean_absolute_difference_as_percent_of_the_mean_size": 3.3, "mean_absolute_difference_in_changes_between_members_as_percent_of_their_mean_size": 19.2}, "r²SCAN against HSE06": {"on_each_member's_sign": {"agree": 2, "disagree": 0}, "on_each_pair's_order": {"agree": 1, "disagree": 0}, "mean_difference": 0.225, "mean_absolute_difference_as_percent_of_the_mean_size": 8.8, "mean_absolute_difference_in_changes_between_members_as_percent_of_their_mean_size": 3.8}}}, {"quantity": "the energy that passivation takes up, in eV, with atoms exchanged with their elements and the Fermi level at mid-gap in In₀.₅Ga₀.₅As", "methods_and_checks": ["Plane-wave PAW DFT, with waves that fade out about a cutoff of 510 eV and end at 561, the one k-point (¼, ¼, ¼) and 0.01 eV of Gaussian smearing. The meta-GGA r²SCAN and the screened hybrid HSE06 each relaxed all the atoms, at a fixed lattice. The learned potential PET-MAD proposed the forms. Each defect is in its lowest held charge, and a group such as OH is whole unless a note says otherwise. A layer's band edges are calculated apart, in the same functional on a k-mesh, and lined up by the potential at its inner atoms. They are the bulk material's, and lack a thin layer's confinement, though a monolayer's are those of the lone sheet. A crystal's have r²SCAN's shift from spin–orbit coupling, which nothing else has, and a glass's lie in the tails of its bands. Against 10 measured activation energies of H₂'s reaction with dangling bonds and of the H's loss, with zero-point terms, HSE06 was 0.35 eV off on average (16% of their size). That missed our marks, but beat predicting no change between like cases. The others' mean misses were: HISS 0.36 eV (17%), r²SCAN 0.39 eV (18%). At the Si and Ge of a channel, its barriers counted from H₂ in the gas were on average 0.33 eV too low (21%), and its energies to free an H atom 0.48 eV too high (18%). Some of the measured barriers count from H₂ dissolved in the oxide, which could move that first error by 0.1 eV (6%) either way. Those are all in Si, SiGe, SiC or SiO₂, and no other material's, passivant's or step's energy was checked. r²SCAN's anharmonic X–H stretches were on average 2.6% from 12 measured ones, some of them on free surfaces. That failed our check, as it did no better between like cases than predicting no change. Against 10 measured levels of dangling bonds at Si and SiC under SiO₂, HSE06 was 0.58 eV off on average (28% of the gap). That failed our check, as it did no better between like cases than predicting no change. On Si its +1/0 levels were on average 0.31 eV too low (28%), and its 0/−1 levels 0.13 eV too high (12%). On SiC those of a C adatom over a second-layer C, which may not be the measured centre, were 2.01 eV too high (62%). Against 46 measured levels of main-group defects in bulk crystals, placed in the middle of such stacks' channels, HSE06 gave a value for 43, and was 0.13 eV off on average (7% of the gap). That missed our marks, but beat predicting no change between like cases. Against 24 measured levels of transition metals placed likewise, HSE06 was 0.18 eV off on average (13% of the gap). That passed our check. Against 9 measured levels in insulators, which are less surely assigned, HSE06 gave a value for 7, and was 0.54 eV off on average (8% of the insulator's calculated gap), mostly too low. That missed our marks, but beat predicting no change between like cases. Against 36 measured valence offsets at insulators, HSE06 was 0.73 eV off on average (36% of their size), mostly too low. That missed our marks, but beat predicting no change between like cases. HSE06's isotropic hyperfine couplings were a median of 22% from 9 measured ones. That missed our marks, but beat predicting no change between like cases. For Al₂O₃ on cation-terminated In₀.₅Ga₀.₅As(001), the HSE06 barrier for holes from In₀.₅Ga₀.₅As into amorphous Al₂O₃, as a mean over its interfaces, is 0.50 eV (19%) under one laboratory's measurement. For Al₂O₃ on cation-terminated In₀.₅Ga₀.₅As(001), the HSE06 barrier for electrons from the valence edge of In₀.₅Ga₀.₅As into amorphous Al₂O₃, as a mean over its interfaces, is 0.08 eV (2%) under the median of 2 laboratories' measurements. On Al₂O₃ on cation-terminated In₀.₅Ga₀.₅As(001): The disorder of so small a cell leaves a built-in field of about 0.5 V/nm in the film, in HSE06, which shifts its levels with depth."], "members": [{"member": "a dangling bond on Ga, backed by two As and one O, at H114, 0.4 Å into the In₀.₅Ga₀.₅As from interface 1, the upper cation-terminated (001) face of In₀.₅Ga₀.₅As under Al₂O₃", "note": "At mid-gap HSE06 has the charge +1 when bare, and 0 with the passivant. The stack was built round an H atom at this site, so a larger passivant may have less room than one that was there as the insulator grew.", "HSE06": -1.21, "HISS": -1.4, "r²SCAN": -1.44}, {"member": "a dangling bond on Ga, backed by two As and one O, at H122, 0.3 Å into the In₀.₅Ga₀.₅As from interface 2, the lower cation-terminated (001) face of In₀.₅Ga₀.₅As under Al₂O₃", "note": "At mid-gap HSE06 has the charge +1 when bare, and 0 with the passivant. The stack was built round an H atom at this site, so a larger passivant may have less room than one that was there as the insulator grew. In HSE06 the passivant isn't only a cap, as it also bonds to other atoms: in charge 0, Al258. Such a charge's energies aren't those of one bond.", "HSE06": -0.95, "HISS": -1.19, "r²SCAN": -1.17}], "agreement": {"margin": 0.05, "all methods": {"on_each_member's_sign": {"agree": 2, "disagree": 0}, "on_each_pair's_order": {"agree": 1, "disagree": 0}}, "HISS against HSE06": {"on_each_member's_sign": {"agree": 2, "disagree": 0}, "on_each_pair's_order": {"agree": 1, "disagree": 0}, "mean_difference": -0.215, "mean_absolute_difference_as_percent_of_the_mean_size": 19.9, "mean_absolute_difference_in_changes_between_members_as_percent_of_their_mean_size": 19.2}, "r²SCAN against HSE06": {"on_each_member's_sign": {"agree": 2, "disagree": 0}, "on_each_pair's_order": {"agree": 1, "disagree": 0}, "mean_difference": -0.225, "mean_absolute_difference_as_percent_of_the_mean_size": 20.8, "mean_absolute_difference_in_changes_between_members_as_percent_of_their_mean_size": 3.8}}}]}